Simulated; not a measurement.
{"formula": "Au4Ge", "space_group": "Cmmm", "property": "Mössbauer parameters", "of": {"nucleus": "197Au"}, "method": {"name": "r²SCAN", "program": "dft", "known_error": "Those of linear gold(I) were 11 to 38% too small, and those of square-planar gold(III) up to 1.9 mm/s off, most of all where the measured one is near zero."}, "notes": ["Spin–orbit coupling is left out, which can move the gradients at and beside Au. In our tests it moved some heavy elements' by next to nothing, and Bi's in Bi₂Se₃ by over half."], "caution": "Some of these results are doubtful; see the notes after them.", "values": {"sites": {"Au1": {"isomer_shift_mm_per_s": null, "quadrupole_splitting_mm_per_s": 0.18, "Vzz_1e21_V_per_m2": 1.62, "asymmetry": 0.55, "Vzz_axis": "along c"}, "Au2": {"isomer_shift_mm_per_s": null, "quadrupole_splitting_mm_per_s": -0.3, "Vzz_1e21_V_per_m2": -2.71, "asymmetry": 0.45, "Vzz_axis": "along b"}}}, "structure": {"cell": {"a": 4.335, "b": 9.855, "c": 4.344}, "sites": [["Au", "4i", 0, 0.3495, 0], ["Au", "4j", 0, 0.1499, 0.5], ["Ge", "2a", 0, 0, 0]], "relaxed_in": "r²SCAN", "starting_structure": "a calculated one from the Alexandria database"}, "ground_state": {"method": "r²SCAN", "program": "dft", "energy_above_hull_meV_per_atom": 93, "magnetic_order": "none"}, "notes_on_the_results": {"notes": ["The parameters are for atoms at rest. Velocities are for the γ ray of 77.3 keV. The splitting has the sign of eQVzz, for the ground level's tabulated quadrupole moment Q of +547 mb (Stone, IAEA, INDC(NDS)-0833, 2021). A site's number counts its element's sites in the structure's order.", "At Au1 the isomer shift comes out as +0.32 mm/s.", "At Au1, a coarser mesh of k-points changes the quadrupole splitting by 0.02 mm/s.", "At Au2 the isomer shift comes out as +0.21 mm/s.", "At Au2, a coarser mesh of k-points changes the quadrupole splitting by 0.03 mm/s.", "By Löwdin's projections in the DFT code, Au1's d orbitals hold 9.70 electrons, and dxy + dx²−y² − (dxz + dyz)/2 − dz² is −0.10, with z along the axis of Vzz; Au2's d orbitals hold 9.72 electrons, and dxy + dx²−y² − (dxz + dyz)/2 − dz² is +0.02, with z along the axis of Vzz. These counts move charge from anions to cations, so they compare only between sites with like neighbours, and to about 0.03 electron. A positive imbalance makes Vzz more positive, but uneven p orbitals, which aren't counted, often outweigh it.", "The isomer shift is against a source in Pt, from the density at the nucleus by a straight line that is fitted to the measured shifts of 12 sites. It misses those by nearly a fifth of their range, so the shift isn't given as a value.", "The remaining notes are on the crystal's structure and ground state.", "Started from a learned potential's guess instead, DFT relaxes the crystal into another form, with space group Cmmm and 18.55 Å³ per atom, which is 4 meV per atom lower."]}, "run_times": {"this_property": ["r²SCAN single point with electric field gradients (5 atoms, 4,500 k-points): 55 s on 4 vCPUs (Intel Xeon).", "r²SCAN single point with electric field gradients on a coarser k-mesh as a check (5 atoms, 2,160 k-points): 44 s on 4 vCPUs (Intel Xeon).", "r²SCAN single point (5 atoms, 900 k-points): 34 s on 4 vCPUs (Intel Xeon).", "Together these used 8.9 vCPU-minutes."]}}